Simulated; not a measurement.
{"formula": "LiNbO3", "space_group": "R3c", "property": "relaxed structure and ground state", "method": {"name": "optB88-vdW", "program": "VASP 6.6.1", "in_general": "The crystal is relaxed with density functional theory in VASP, a plane-wave PAW code, using optB88-vdW, a nonlocal van der Waals functional, with spin. DFT starts from a learned potential's guess (PET-MAD or PET-OMat) where that lies near the starting structure, and from the starting structure too where the guess goes far. A few collinear magnetic orders are tried wherever a moment survives, and the relaxation keeps the starting symmetry unless such an order lowers it. All this is at 0 K, for perfectly ordered crystals, without zero-point energy, spin–orbit coupling or a Hubbard U. VASP gives the energies, forces and stresses, and our own optimiser moves the atoms and the cell, with the stress corrected for the finite cutoff."}, "structure": {"cell": {"a": 5.157, "c": 13.938}, "sites": [["Li", "6a", 0, 0, 0], ["Nb", "6a", 0, 0, 0.2191], ["O", "18b", 0.043, 0.3432, 0.2832]], "relaxed_in": "optB88-vdW", "starting_structure": "a measured one from the Crystallography Open Database", "before_relaxation": {"space_group": "R3c", "cell": {"a": 5.151, "c": 13.865}, "sites": [["Li", "6a", 0, 0, 0], ["Nb", "6a", 0, 0, 0.2171], ["O", "18b", 0.0478, 0.3428, 0.2812]]}}, "values": {"volume_Å3_per_atom": 10.7, "density_g_per_cm3": 4.59, "formation_energy_eV_per_atom": -2.835, "band_gap_eV": 3.48, "least_direct_gap_eV": 3.53, "magnetic_order": "none"}, "measured": ["Measured at 300 K: a = 5.151 Å and c = 13.865 Å (Boysen and Altorfer, Acta Crystallographica B, 1994; COD 2101175). The relaxed volume is 0.8% larger. In the measured cell, the relaxed fractional coordinates put every atom within 0.03 Å of its measured place."], "notes_on_the_results": {"notes": ["Relaxed LiNbO₃: space group R3c, 10 atoms in the primitive cell, 10.70 Å³ per atom, 4.59 g/cm³", "Neighbours: Li has 6 O (3 at 2.04 and 3 at 2.27 Å) [LiO₆ octahedron, uneven bonds, angles 75 to 109°]. Nb has 6 O (3 at 1.89 and 3 at 2.14 Å) [NbO₆ octahedron, uneven bonds, angles 80 to 100°]. O has 2 Nb at 1.89 and 2.14 Å and 2 Li at 2.04 and 2.27 Å. The shortest Li–Nb distance is 3.05 Å, Li–Li 3.78 Å and Nb–Nb 3.78 Å.", "Formation energy: −2.835 eV per atom, from bcc Li (space group Im-3m), bcc Nb (space group Im-3m) and O₂ molecules.", "Magnetism: no moments survive from a start with parallel spins.", "Band gap (optB88-vdW): 3.48 eV, indirect, from a point near k = (0, 0, 0.43) to a point near k = (0.21, 0.39, 1). The least direct gap is 3.53 eV, at Γ. Here k is in the reciprocal axes of the conventional cell."]}, "run_times": {"this_calculation": ["VASP, optB88-vdW single point, 2 runs (10 atoms): 36 s (50 k-points, spin-polarised, light settings) and 78 s (6×6×6 k-mesh) on 16 vCPUs (AMD EPYC).", "The learned potential PET-OMat, finite-difference Hessian to precondition DFT's relaxation (10 atoms): 9 s on 4 vCPUs (Intel Xeon).", "VASP, optB88-vdW relaxation (10 atoms, 50 k-points, 3 steps): 56 s on 16 vCPUs (Intel Xeon).", "VASP, optB88-vdW single point with band energies (10 atoms, 108 k-points, bands at 96 k-points): 86 s on 16 vCPUs (AMD EPYC).", "Together these used 69 vCPU-minutes."]}}